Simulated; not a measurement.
{"formula": "Y3In4", "space_group": "Immm", "property": "relaxed structure and formation energy", "method": {"name": "r²SCAN", "program": "dft", "known_error": "On alloys and other crystals with few anions or none in our tests, it missed measured formation enthalpies by 0.05 eV per atom and volumes by 1.5% on average. Its competing phases and elements may have used any of our builds. Put on one zero, their energies agreed within 0.13 meV per atom in nine of ten, but about one magnetic run in fifty ended in another state."}, "notes": ["A learned potential took the relaxation's first steps, and DFT finished it. No distortion of lower symmetry was looked for, except any that an order of spins or orbitals brings, so the crystal may be unstable against one.", "The hull is built from a list of measured and predicted phases of these elements, in the same method. Most of those were relaxed by a learned potential and then loosely by DFT, which in a few left the potential's cell as it was.", "In our tests the cohesive energies of 22 transition metals missed by 0.4 eV per atom on average, and a compound carries its elements' errors in proportion.", "The states at the Fermi level are averaged over about 0.1 eV.", "A label such as Y1 counts that element's sites, in the structure's order.", "The formation energy is relative to hcp Y (ferromagnetic in r²SCAN, unlike the real metal; the moments lower that metal by about 40 meV per Y atom) and tetragonal In.", "r²SCAN can give a metal moments that are too large, or that the real one lacks, and can choose the wrong order."], "structure": {"cell": {"a": 3.766, "b": 4.745, "c": 20.76}, "sites": [["Y", "2a", 0, 0, 0], ["Y", "4j", 0.5, 0, 0.3029], ["In", "4i", 0, 0, 0.4323], ["In", "4j", 0.5, 0, 0.1473]], "relaxed_in": "r²SCAN", "before_relaxation": {"source": "a calculated one from the Alexandria database", "space_group": "Immm", "cell": {"a": 3.696, "b": 4.832, "c": 20.941}, "sites": [["Y", "2a", 0, 0, 0], ["Y", "4j", 0.5, 0, 0.3018], ["In", "4i", 0, 0, 0.4321], ["In", "4j", 0.5, 0, 0.1483]]}}, "values": {"formation_energy_eV_per_atom": -0.573, "energy_above_hull_meV_per_atom": 48, "cohesive_energy_eV_per_atom": 3.71, "band_gap_eV": 0.0, "states_at_fermi_level_per_eV_per_atom": 0.5, "unenhanced_sommerfeld_coefficient_mJ_per_K2_per_mol_of_atoms": 1.18, "density_g_per_cm3": 6.5, "volume_Å3_per_atom": 26.5, "magnetic_order": "ferromagnetic", "kind_of_order_is_decided_in_this_method": true, "net_moment_μB_per_formula_unit": 1.01, "dimensions_of_bonding": 3, "is_polar": false, "nearest_neighbours_Å": {"In–In": 2.81, "Y–In": 3.2}, "neighbours": {"Y1": "12 In (8 at 3.34 and 4 at 3.59 Å) and 2 Y at 3.77 Å", "Y2": "7 In (4 at 3.20, 1 at 3.23 and 2 at 3.28 Å) and 6 Y (4 at 3.74 and 2 at 3.77 Å)", "In1": "3 In (1 at 2.81 and 2 at 2.89 Å) and 6 Y (2 at 3.28 and 4 at 3.34 Å)", "In2": "2 In at 2.89 Å (110° apart) and 7 Y (4 at 3.20, 1 at 3.23 and 2 at 3.59 Å)"}, "lowest_mixture_of_other_formulas": [{"formula": "Y3In5", "space_group": "Pnma", "share_of_atoms": 0.571, "formation_energy_eV_per_atom": -0.621, "structure_is_from": "the Materials Project"}, {"formula": "YIn", "space_group": "Cmcm", "share_of_atoms": 0.429, "formation_energy_eV_per_atom": -0.621, "structure_is_by_analogy": true}], "energy_above_that_mixture_meV_per_atom": 48}, "notes_on_the_results": {"notes": ["Another structure of this formula, one from Alexandria in space group R-3, lies 11 meV per atom below the crystal. That structure has a formation energy of −0.584 eV per atom and 26.2 Å³ per atom, and is listed with 14 atoms in its primitive cell. On its own mesh of k-points, that structure's gap is zero in r²SCAN.", "The YIn in the mixture lies 17 meV per atom below a measured form, which is in space group Pm-3m (COD 1539397)."]}, "run_times": {"relaxation_and_ground_state": ["The learned potential PET-MAD, first guess at the structure, which DFT may not use (7 atoms): 16 s on 4 vCPUs (AMD EPYC).", "r²SCAN single point, 6 runs (7 atoms): from 3 s (240 k-points, light settings) to 59 s (240 k-points, spin-polarised, light settings) on 4 vCPUs, summing to 1.9 min.", "r²SCAN single point, 11 runs (spin-polarised): from 11 s (14 atoms, 96 k-points, light settings) to 1.7 min (28 atoms, 60 k-points, light settings) on 16 vCPUs, summing to 6.7 min.", "r²SCAN relaxation (7 atoms, 200 k-points, spin-polarised, 5 steps): 17 s on 16 vCPUs (Intel Xeon).", "r²SCAN single point with band energies (7 atoms, 512 k-points, bands at 239 k-points, spin-polarised): 41 s on 16 vCPUs (Intel Xeon).", "Together these used 2.2 vCPU-hours."]}}